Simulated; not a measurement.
{"step": "Ru(CO)5* → Ru(CO)4* + CO*", "covered_by": "CO*, 6 in the cell, or 3.8 a nm²", "face": "Ru(0001)", "about": "Part of a network of reactions for the thermal atomic layer deposition of Ru on itself. The slab was cut from the crystal at rev-vdW-DF2's lattice (a = 2.711, c = 4.276 Å), and is 6.4 Å thick, with its lowest 50% of atoms held. In rev-vdW-DF2's tests of this slab with Cl, CO and an adatom, a finer k-mesh than the energies' moved an energy of adsorption by up to 0.01 eV (0.5%), a wider cell (where the site was the same) by 0.01 eV (0.6%), and more held layers by 0.07 eV (3.3%), where the percentages are of those energies' mean size.", "method": "Plane-wave PAW DFT in our DFT code. rev-vdW-DF2 made the structures and vibrations, from starts that learned potentials proposed, and r²SCAN+rVV10, optB88-vdW and RPBE are single points on those structures. optB88-vdW is close kin to rev-vdW-DF2, so their agreement shows little. RPBE has no dispersion, so it binds large fragments too weakly, to the slab and to each other. A star marks what is adsorbed. Energies are electronic, with no zero-point energy unless they say so. PET-MAD ran with D3 dispersion. The slab is Ru100, with its lowest 50 atoms held, in a cell of 1.59 nm² by 25 Å, with a dipole correction. Its k-mesh is 2×2 shifted for structures and 3×3 shifted for energies, which are extrapolated from a Gaussian smearing of 0.2 eV. Each energy had a search for lower electronic states. rev-vdW-DF2's also tested for a magnet, and the other methods have spin only where it found one. In a bond or a structure the slab's atoms are marked (s) and the layer's (l), and z is from the slab's highest atom under the layer alone. Atoms count as bonded within 1.22 times the sum of their covalent radii plus 0.1 Å, and hollows of different stacking aren't told apart. Wavenumbers are with the slab held still, so by the reduced mass the stretch of a bond to one of its atoms is too low, by up to about half where that atom is much the lighter. The layer is held still too, so the stretch of a heavy atom's bond to one of its light atoms can be several times too low. The layer's copies are spectators, and whatever the equation names is added to them. Every structure has that same count, which stay whole on the slab but are arranged anew, and its energy is taken against the layer alone, as its own search arranged it, which needn't be the lowest way. What is added can squeeze the spectators into the rest of a small cell, which can cost more than on a wide face at this coverage. Only a metal atom that is added, bare or in a complex, may bond to spectators, and not if one of its ligands is their like. Any other bond to one counts as another species, and so as another step. Whether such a layer would form, or last at a process's temperature, isn't tested here. Each reactant and product is at its lowest found, in a cell of its own with the whole layer. But Ru(CO)5* was sought by landing the free molecule, so a lower form may lie behind a barrier. A path may pass through such a form, and the values still count from the given one.", "the_layer_alone_in_rev-vdW-DF2": {"copies_by_their_bonds": {"C to 1 Ru": 6}}, "search": "The learned potential PET-MAD began 18 scans and 40 guesses with the bonds half made, tried tops in 64 further arrangements of the spectators, and refined the lowest. DFT tried 3 of its lowest paths, and a lower one may exist. Moves between sites, of the spectators too, are taken to be faster than the step.", "known_errors": ["Against 15 barriers of small molecules on Ru, Rh, Ir and NiAl, derived from measurements (three are those of functionals that match molecular beams, one of them RPBE), the mean absolute error was 0.41 eV (46% of the mean size) in rev-vdW-DF2, 0.50 (55%) in r²SCAN+rVV10, 0.35 (39%) in optB88-vdW and 0.16 (18%) in RPBE. On average rev-vdW-DF2 put the 7 from the gas 0.56 eV (77%) too low, the 5 splittings on the surface 0.29 eV (31%) too low and the 3 recombinations 0.28 eV (22%) too high. In rev-vdW-DF2, 29 differences between them of over 0.2 eV (0.87 on average) were 58% off, and 86% had the right sign. So rev-vdW-DF2 missed our pass mark (0.2 eV and 25%, with differences under 50% off and 85% right in sign). RPBE met it. Trends between faces are barely tested. No measured case had a halogen, a precursor or a large ligand, or was on Mo or a silicide.", "In all 26 whole reactions that were checked against tabulated enthalpies (of metal halides, carbonyls and RuO₄), all four methods put the way from the gaseous precursor to the film too far uphill, by a mean 1.6 to 1.9 eV a molecule (47% to 57% of the mean size). Their spread doesn't show this error, and how it's shared among the steps is unknown.", "That check is of clean faces. Among spectators only two values were checked, water's binding among O on Ru and CO's barrier to burning among O on Rh (with 0.44 of a layer, against the measured 0.5), and the mean absolute error was 0.18 eV (20% of the mean size) in rev-vdW-DF2, 0.33 (37%) in r²SCAN+rVV10, 0.18 (21%) in optB88-vdW and 0.27 (30%) in RPBE. These are too few for a pass.", "A lower arrangement may exist. A fragment that is no step's reactant has seldom had such a start.", "Of 161 random states and tops on covered faces, a search twice as long from another seed found one lower by over 0.1 eV for 29 (18%), by 1.12 eV at most, and only a higher one for 25. It found one for 1 of the 2 that had none.", "In 14 random cases with no spin in the narrower cells, VASP's r²SCAN+rVV10 gave the saddles' heights over their two ends within 0.008 eV of this program's on average (1.0% of their mean size), and 0.04 eV at worst."], "outcome": "The top is a saddle that was converged on DFT's forces, with a negative curvature along its mode. DFT relaxations from its two sides gave the structures before and after it. Those could stop at 0.05 eV/Å, so either may be a shelf and no true minimum. The saddle's mode hardly changes the reacting Ru–O distance, so it's mainly another motion, such as a turn, a slide or an approach to the slab.", "top_above_the_reactants_eV": {"covered": {"rev-vdW-DF2": 0.04}, "clean": {"rev-vdW-DF2": 0.04, "r²SCAN+rVV10": 0.08, "optB88-vdW": 0.01, "RPBE": -0.08}}, "top_above_the_free_molecule_eV": {"covered": {"rev-vdW-DF2": -4.21, "r²SCAN+rVV10": -4.83, "optB88-vdW": -4.05, "RPBE": -1.59, "range": "3.24 eV, 88% of their mean size (0.78 eV without RPBE)", "signs": "agree"}, "clean": {"rev-vdW-DF2": -4.51, "r²SCAN+rVV10": -5.23, "optB88-vdW": -4.31, "RPBE": -2.24}}, "rise_of_the_top_from_the_clean_face_eV": {"rev-vdW-DF2": 0.3, "r²SCAN+rVV10": 0.4, "optB88-vdW": 0.26, "RPBE": 0.65, "range": "0.39 eV, 97% of their mean size (0.14 eV without RPBE)", "signs": "agree"}, "entrance": "PET-MAD pressed the molecule through the layer onto the slab and lifted it off in several ways, and DFT relaxed only the highest point of the lowest one or two, with the height of its centre held and springs that keep its bonds from stretching far, which can raise it. A point whose layer then moved by over 0.8 Å is passed over, so the easiest way in may be lower. It lay 4.4 Å from the slab, and at -0.16 eV against the free molecule in rev-vdW-DF2. So no clear barrier over the gas was seen, but the potential may hide one further in.", "rates": {"about": "By transition-state theory, at kT/h over the highest in free energy of the top and the two sides, with no tunnelling, diffusion or count of equivalent paths. Where two fragments meet, a constant is per site, and is to be multiplied by both coverages. The adsorbate's atoms vibrate harmonically on a rigid slab, with imaginary modes and those under 50 cm⁻¹ raised to that, which understates the entropy of what is loosely bound. They leave out the layer's own vibrations and the entropy of its arrangements. The products apart have no energy here, so no rise to them is counted.", "°C": [200, 300, 400], "forward": {"rev-vdW-DF2_zero_point_change_to_the_top_eV": -0.02, "rev-vdW-DF2_prefactor_over_the_top_at_300_°C_per_s": "5.8e+12", "log10_rate_constant_per_s": {"rev-vdW-DF2": [12.5, 12.6, 12.6], "r²SCAN+rVV10": [11.8, 12.0, 12.2], "optB88-vdW": [13.0, 13.1, 13.1], "RPBE": [13.0, 13.1, 13.1], "range": [1.2, 1.1, 0.9], "range_without_RPBE": [1.2, 1.1, 0.9]}}, "from_the_gas": {"about": "Of an ideal gas that is trapped at every collision, and then either leaves or takes this step, on 15 sites a nm². It assumes a free way to where the path begins, which may be a ready hole in the layer, so the real chance may be orders of magnitude lower.", "collisions_per_site_and_s_at_10_Pa": [5200.0, 4700.0, 4400.0], "log10_chance_per_collision_if_the_way_in_is_free": {"rev-vdW-DF2": [0.0, 0.0, 0.0], "r²SCAN+rVV10": [0.0, 0.0, 0.0], "optB88-vdW": [0.0, 0.0, 0.0], "RPBE": [0.0, 0.0, 0.0], "range": [0.0, 0.0, 0.0], "range_without_RPBE": [0.0, 0.0, 0.0]}}}, "in_rev-vdW-DF2": {"apart": {"Ru(CO)5*": "Ru to 3 Ru; C to 3 Ru; C to 1 Ru (×2); C to 2 Ru; O to 1 Ru"}, "along_the_path": {"before": {"eV_against_the_top_on_the_structures_mesh": -0.1, "parting_Ru1–O5_Å": 2.34, "bonded": "Ru to 3 Ru; C to 3 Ru (×2); C to 1 Ru (×2)"}, "top": {"eV_against_the_top_on_the_structures_mesh": 0.0, "parting_Ru1–O5_Å": 2.41, "bonded": "Ru to 3 Ru; C to 3 Ru (×2); C to 1 Ru (×2)"}, "after": {"eV_against_the_top_on_the_structures_mesh": -0.13, "parting_Ru1–O5_Å": 3.25, "bonded": "Ru to 3 Ru; C to 2 Ru; C to 3 Ru; C to 1 Ru (×2); O to 1 Ru (×2)"}}, "at_the_top": {"bonds_to_the_slab_Å": {"Ru1–Ru(s)": [2.73, 2.75, 2.82], "C2–Ru(s)": [1.99, 2.07, 2.51], "C4–Ru(s)": [2.06, 2.09, 2.1], "C6–Ru(s)": [2.05], "C8–Ru(s)": [2.06]}, "own_bonds_Å": {"Ru1–O3": 2.32, "C2–O3": 1.22, "C4–O5": 1.23, "Ru1–C6": 2.0, "C6–O7": 1.2, "Ru1–C8": 2.0, "C8–O9": 1.2, "Ru1–C10": 1.94, "C10–O11": 1.14}, "bader_charge_e": -1.19, "bader_charges_e": {"Ru1": 0.79, "C2": 0.52, "O3": -1.06, "C4": 0.47, "O5": -1.06, "C6": 0.7, "O7": -1.09, "C8": 0.69, "O9": -1.09, "C10": 1.01, "O11": -1.07}, "work_function_eV": {"the_layer_alone": 5.92, "with_it": 6.09}, "wavenumbers_cm-1": "56i 48 52 63 85 97 123 145 173 194 196 208 232 265 308 348 365 372 381 392 396 402 407 423 460 470 474 570 1481 1540 1656 1682 2044", "to_the_nearest_spectators_Å": ["C8–C(l) 3.19", "C2–C(l) 3.30", "O7–C(l) 3.38"], "structure_Å": "Ru1 0.00 0.00 2.22; C2 2.39 0.42 1.39; O3 2.24 0.44 2.60; C4 1.34 -2.27 1.30; O5 1.02 -2.16 2.48; C6 -1.87 -0.66 1.93; O7 -2.90 -0.88 2.49; C8 -0.62 1.87 1.91; O9 -1.16 2.79 2.47; C10 -0.46 0.17 4.10; O11 -0.77 0.31 5.19; Ru(s) 1.36 -0.66 -0.05; Ru(s) -0.01 1.68 -0.05; Ru(s) -1.37 -0.68 -0.06; Ru(s) 4.11 -0.66 -0.08; Ru(s) 2.74 1.69 -0.09; Ru(s) 2.73 -3.03 -0.02; Ru(s) -0.03 -3.04 -0.09; C(l) 1.64 4.12 1.84; C(l) 5.32 1.86 1.86; C(l) -5.42 -3.04 1.89"}}, "notes": ["Where a top lies below the reactants or the products, the barrier is only the rise to the higher of those."], "doubts": ["Some of these results are doubtful; see the notes after them."], "notes_on_the_results": {"doubts": ["Ru(CO)5* has a ligand that touches its Ru only by another atom than the usual C, which is 2.73 Å away.", "Ru(CO)5* has a ligand that touches its Ru only by another atom than the usual C, which is 2.76 Å away.", "On PET-MAD 11 of 56 starts of Ru(CO)5* broke up, so it may split where it reaches the slab, as most of those starts put it in a ready hole in the layer. Its state is only the lowest that stayed whole.", "Ru(CO)5* on the clean face has a ligand that touches its Ru only by another atom than the usual C, which is 2.73 Å away.", "Ru(CO)5* on the clean face has a ligand that touches its Ru only by another atom than the usual C, which is 2.76 Å away.", "In rev-vdW-DF2 2 of 4 starts of Ru(CO)5* on the clean face didn't stay as they were. The lowest of those became Ru(CO)3* + 2 CO*, 0.07 eV above the given state, which may be short-lived.", "On PET-MAD 85 of 112 starts of Ru(CO)5* on the clean face broke up, so it may split as it lands. Its state is only the lowest that stayed whole."]}, "run_times": ["a search for a fragment's layers with the learned potential PET-MAD (162 atoms): 6,387 s on 16 vCPUs (Intel Xeon).", "anneals by molecular dynamics, and relaxations with a learned potential, and not DFT (112 atoms): 91 s on one shared H100.", "relaxations with a learned potential, and not DFT (112 atoms): 1 s on one shared H100.", "rev-vdW-DF2 relaxation of a slab in our DFT code, 4 runs (112 atoms): 231 to 380 s each on 16 vCPUs (AMD EPYC, Intel Xeon).", "rev-vdW-DF2 single point on a slab in our DFT code, with a search for lower electronic states, 3 runs (112 to 123 atoms): 95 to 1,033 s each on 16 vCPUs (AMD EPYC, Intel Xeon).", "a search for a fragment's poses with the learned potential PET-MAD (111 atoms): 2,005 s on 16 vCPUs (AMD EPYC).", "a search for a step's saddles with the learned potential PET-MAD, 2 runs (111 to 123 atoms): 1,288 to 1,500 s each on 16 vCPUs (AMD EPYC, Intel Xeon).", "a search for a fragment's poses among spectators with the learned potential PET-MAD (123 atoms): 1,245 s on 16 vCPUs (AMD EPYC).", "rev-vdW-DF2 search for a saddle and its ends in our DFT code, with the learned potential PET-MAD choosing the steps (123 atoms): 2,039 s on 16 vCPUs (AMD EPYC).", "r²SCAN+rVV10 single point on a slab in our DFT code, with a search for lower electronic states, 2 runs (112 to 123 atoms): 427 to 485 s each on 16 vCPUs (AMD EPYC, Intel Xeon).", "optB88-vdW single point on a slab in our DFT code, with a search for lower electronic states, 2 runs (112 to 123 atoms): 132 to 497 s each on 16 vCPUs (AMD EPYC, Intel Xeon).", "RPBE single point on a slab in our DFT code, with a search for lower electronic states, 2 runs (112 to 123 atoms): 102 to 239 s each on 16 vCPUs (AMD EPYC, Intel Xeon).", "rev-vdW-DF2 force constants of an adsorbate by finite differences in our DFT code, 2 runs (123 atoms): 2,622 to 4,425 s each on 16 vCPUs (Intel Xeon)."]}